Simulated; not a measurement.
{"formula": "Ca2RhIrGe2", "space_group": "Ibam", "property": "Mössbauer parameters", "of": {"nucleus": "193Ir"}, "method": {"name": "r²SCAN", "program": "dft", "known_error": "These runs use's own PAW data, which differ from the ground state's."}, "notes": ["Spin–orbit coupling is left out, which can move the gradients at and beside Ir. In our tests it moved some heavy elements' by next to nothing, and Bi's in Bi₂Se₃ by over half."], "structure": {"cell": {"a": 5.923, "b": 13.826, "c": 5.921}, "sites": [["Ca", "8j", 0.2474, 0.1615, 0], ["Rh", "4a", 0, 0, 0.25], ["Ir", "4b", 0.5, 0, 0.25], ["Ge", "8j", 0.2479, 0.4, 0]], "relaxed_in": "r²SCAN", "starting_structure": "a calculated one from the Alexandria database"}, "values": {"sites": {"Ir": {"isomer_shift_mm_per_s": -0.27, "quadrupole_splitting_mm_per_s": 0.92, "Vzz_1e21_V_per_m2": 5.82, "asymmetry": 0.39, "Vzz_axis": "along b"}}}, "ground_state": {"method": "r²SCAN", "program": "dft", "energy_above_hull_meV_per_atom": 31, "magnetic_order": "none"}, "notes_on_the_results": {"notes": ["The parameters are for atoms at rest. Velocities are for the γ ray of 73 keV. The splitting has the sign of eQVzz, for the ground level's tabulated quadrupole moment Q of +751 mb (Stone, IAEA, INDC(NDS)-0833, 2021).", "By Löwdin's projections in the DFT code, Ir's d orbitals hold 8.08 electrons, and dxy + dx²−y² − (dxz + dyz)/2 − dz² is −0.15, with z along the axis of Vzz. These counts move charge from anions to cations, so they compare only between sites with like neighbours, and to about 0.03 electron. A positive imbalance makes Vzz more positive, but uneven p orbitals, which aren't counted, often outweigh it.", "The isomer shift is against Ir metal, from the density at the nucleus by a straight line that is fitted to the measured shifts of 7 sites. So few sites make the known error itself unsure, and five of them are complex ions, which we calculated in salts of our own choice."]}, "run_times": {"this_property": ["r²SCAN single point with electric field gradients (12 atoms, 864 k-points): 68 s on 4 vCPUs (Intel Xeon).", "r²SCAN single point with electric field gradients on a coarser k-mesh as a check (12 atoms, 432 k-points): 71 s on 4 vCPUs (Intel Xeon).", "r²SCAN single point (12 atoms, 432 k-points): 20 s on 16 vCPUs (AMD EPYC).", "Together these used 15 vCPU-minutes."]}}